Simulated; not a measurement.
{"formula": "Sr3MgV2O9", "space_group": "P-3m1", "property": "relaxed structure and formation energy", "method": {"name": "r²SCAN", "program": "dft", "known_error": "On oxides and halides in our tests, it missed measured formation enthalpies by 0.07 eV per atom and volumes by 1% on average. Its competing phases and elements may have used any of our builds. Put on one zero, their energies agreed within 0.13 meV per atom in nine of ten, but about one magnetic run in fifty ended in another state."}, "notes": ["A learned potential took the relaxation's first steps, and DFT finished it. No distortion of lower symmetry was looked for, except any that an order of spins or orbitals brings, so the crystal may be unstable against one.", "The hull is built from a list of measured and predicted phases of these elements, in the same method. Most of those were relaxed by a learned potential and then loosely by DFT, which in a few left the potential's cell as it was.", "In our tests the cohesive energies of 22 transition metals missed by 0.4 eV per atom on average, and a compound carries its elements' errors in proportion.", "A label such as Sr1 counts that element's sites, in the structure's order.", "The formation energy is relative to fcc Sr (ferromagnetic in r²SCAN, unlike the real metal; the moments lower that metal by about 8 meV per Sr atom), hcp Mg, bcc V and O₂ molecules.", "Our list of phases has no other structure of this formula, so none was compared.", "The gap in r²SCAN is typically 20 to 30% too narrow, by our tests."], "structure": {"cell": {"a": 5.466, "c": 6.717}, "sites": [["Sr", "1a", 0, 0, 0], ["Sr", "2d", "1/3", "2/3", 0.3184], ["Mg", "1b", 0, 0, 0.5], ["V", "2d", "1/3", "2/3", 0.8179], ["O", "3e", 0.5, 0, 0], ["O", "6i", 0.1737, 0.8263, 0.6775]], "relaxed_in": "r²SCAN", "before_relaxation": {"source": "a calculated one from the Alexandria database", "space_group": "P-3m1", "cell": {"a": 5.537, "c": 6.811}, "sites": [["Sr", "1a", 0, 0, 0], ["Sr", "2d", "1/3", "2/3", 0.3213], ["Mg", "1b", 0, 0, 0.5], ["V", "2d", "1/3", "2/3", 0.8205], ["O", "3e", 0.5, 0, 0], ["O", "6i", 0.1732, 0.8268, 0.6774]]}}, "values": {"formation_energy_eV_per_atom": -3.013, "energy_above_hull_meV_per_atom": 92, "cohesive_energy_eV_per_atom": 5.81, "band_gap_eV": 1.54, "gap_is_direct": false, "least_direct_gap_eV": 1.67, "density_g_per_cm3": 5.09, "volume_Å3_per_atom": 11.59, "magnetic_order": "none", "dimensions_of_bonding": 3, "is_polar": false, "nearest_neighbours_Å": {"V–O": 1.78, "Mg–O": 2.03, "Sr–O": 2.66}, "neighbours": {"Sr1": "12 O (6 at 2.72 and 6 at 2.73 Å) [SrO₁₂ cuboctahedron]", "Sr2": "12 O (3 at 2.66, 6 at 2.73 and 3 at 2.85 Å) [SrO₁₂ cuboctahedron]", "Mg": "6 O at 2.03 Å [MgO₆ octahedron]", "V": "6 O (3 at 1.78 and 3 at 2.00 Å) [VO₆ octahedron, uneven bonds, angles 86 to 95°]", "O1": "2 V at 2.00 Å (180° apart) and 4 Sr (2 at 2.66 and 2 at 2.73 Å)", "O2": "1 V at 1.78 Å, 1 Mg at 2.03 Å and 4 Sr (1 at 2.72, 2 at 2.73 and 1 at 2.85 Å)"}, "shortest_distances_of_other_pairs_Å": {"Sr–V": 3.29, "Sr–Mg": 3.36, "Mg–V": 3.81, "Sr–Sr": 3.81, "V–V": 3.99}, "lowest_mixture_of_other_formulas": [{"formula": "Sr3V2O8", "space_group": "R-3m", "share_of_atoms": 0.867, "formation_energy_eV_per_atom": -3.125, "structure_is_from": "the Materials Project"}, {"formula": "MgO", "space_group": "Fm-3m", "share_of_atoms": 0.133, "formation_energy_eV_per_atom": -2.973, "structure_is_from": "the Materials Project"}], "energy_above_that_mixture_meV_per_atom": 92}, "notes_on_the_results": {"notes": ["Through its 12 O, Sr1 shares faces with 6 Sr, 2 Mg and 6 V, and corners with 12 Sr. Through its 12 O, Sr2 shares faces with 6 Sr, 3 Mg and 5 V, and corners with 12 Sr. Through its 6 O, Mg shares faces with 8 Sr, and corners with 6 V. Through its 6 O, V shares faces with 8 Sr, and corners with 3 Mg and 3 V (V–O–V 180°).", "No moments survive from a start with parallel spins.", "The band gap is indirect, from A to Γ. The least direct gap lies at Γ."]}, "run_times": {"relaxation_and_ground_state": ["The learned potential PET-OMat, first guess at the structure, which DFT may not use (15 atoms): 11 s on 4 vCPUs (Intel Xeon).", "r²SCAN single point, 2 runs (15 atoms): 11 s (72 k-points, spin-polarised) and 17 s (288 k-points) on 4 vCPUs (AMD EPYC).", "r²SCAN relaxation (15 atoms, 72 k-points, 7 steps): 16 s on 4 vCPUs (AMD EPYC).", "r²SCAN single point with band energies, 2 runs (15 atoms, 72 k-points): 11 s (bands at 7 k-points) and 15 s (bands at 38 k-points) on 4 vCPUs (AMD EPYC).", "Together these used 5.4 vCPU-minutes."]}}